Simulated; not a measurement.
{"formula": "Ni4Ge3Si", "space_group": "P2_1/m", "property": "dilute substitutional solute", "of": {"solute": "V"}, "method": {"name": "r²SCAN supercell, relaxed in a fixed cell and corrected for its strain", "program": "dft", "known_error": "In pure non-magnetic metals, plain r²SCAN missed 22 measured heats of solution by 0.13 eV on average and up to 0.5, 32 changes of volume by 0.6 Å³ and up to 3.8, with transition metals' the worst, and 18 bindings with a vacancy by 0.07 eV and up to 0.2, and all three heats at saturation were 0.3 to 0.7 eV too high; no compound was checked."}, "notes": ["One atom of V took the place of one of Ni or Si or Ge in a supercell of 96 atoms that repeats every 10.6 Å, and the atoms were relaxed in the fixed cell. Each of eight unlike sites was calculated.", "No site between the atoms was calculated. Each relaxation kept its starting symmetry, so a lower form with less would have been missed. Zero-point motion and the entropy of vibrations are left out.", "An element's sites are numbered in the order in which the structure lists them."], "values": {"replaces": "Ni", "site": ["Ni", "2e", 0.482, 0.25, 0.1567], "heat_of_solution_from_its_element_eV": 0.37, "chemical_potential_of_the_replaced_atom_for_that_heat_from_its_element_eV": -0.53, "heat_of_solution_at_saturation_eV": 1.16, "change_of_volume_Å3_per_solute_atom": 5.4, "solute_moment_μB": 1.1}, "structure": {"cell": {"a": 5.28, "b": 3.406, "c": 11.514, "beta": 90.03}, "sites": [["Ni", "2e", 0.001, 0.25, 0.0984], ["Ni", "2e", 0.482, 0.25, 0.1567], ["Ni", "2e", 0.502, 0.25, 0.6577], ["Ni", "2e", 0.9933, 0.25, 0.5986], ["Ge", "2e", 0.3103, 0.25, 0.4579], ["Ge", "2e", 0.3122, 0.25, 0.9554], ["Ge", "2e", 0.8114, 0.25, 0.2903], ["Si", "2e", 0.8144, 0.25, 0.7921]], "relaxed_in": "r²SCAN", "starting_structure": "an ordered model of a disordered alloy, made by putting other elements into a structure from the Materials Project or the Crystallography Open Database and relaxing it with the learned potential PET-OMat"}, "ground_state": {"method": "r²SCAN", "program": "dft", "energy_above_hull_meV_per_atom": 21, "magnetic_order": "none"}, "notes_on_the_results": {"notes": ["Its heat of solution on Ni2 is 0.37 eV, counted from bcc V (space group Im-3m). That is for the growth of the host that favours the solute most, with a chemical potential, counted from the element at 0 K, of −0.53 eV for Ni, in equilibrium with elemental Ge and solid Ni₂Si from the Materials Project. It would be 0.40 eV on Ni3, 0.43 eV on Ni1, 0.45 eV on Ni4, 1.00 eV on Si, 1.10 eV on Ge2, 1.25 eV on Ge1 and 1.25 eV on Ge3, in the growth that favours each. At saturation the heat on Ni2 is 1.16 eV, with chemical potentials, counted from the elements at 0 K, of −0.79 eV for V and −0.53 eV for Ni, in equilibrium with elemental Ge, solid NiGe from the Materials Project and solid VNiSi from the Materials Project. The higher that is, the less dissolves. The host lies 21 meV per atom above its competing phases, which set the chemical potentials. Its own atoms' are on average that much higher, and one element's may be several times that, which would shift the heats.", "Relaxing moves the nearest atoms: 4 Ge by 0.04 Å outwards on average; 2 Si by 0.14 Å outwards on average; 3 Ni by 0.03 Å outwards on average. By the cell's stress and the host's bulk modulus, each atom of V would swell the crystal by 5.4 Å³, or 42% of a mean atom's volume. The V has a moment of 1.08 μB. A real solute's may fluctuate or be screened, which this calculation can't show, and its size and heat depend on it. The cell has a net moment of 1.60 μB, along the solute's. The host's largest moments, up to 0.16 μB, are on 1 Ni at 2.6 Å from the solute's site."]}, "run_times": {"this_property": ["Choice of a supercell: 3 s on 16 vCPUs (AMD EPYC).", "r²SCAN single point, 11 runs: from 22 s (16 atoms, 720 k-points) to 8.5 min (96 atoms, 3×3×3 k-mesh, spin-polarised) on 16 vCPUs (AMD EPYC), summing to 53 min.", "r²SCAN single point, 8 runs (96 atoms, 120 k-points, spin-polarised): 8.5 to 15 min each on 32 vCPUs (AMD EPYC), summing to 90 min.", "r²SCAN relaxation in a fixed cell, 24 runs (96 atoms, 3×3×3 k-mesh): from 3.1 min (4 steps) to 21 min (spin-polarised, 5 steps) on 16 vCPUs, summing to 3.0 h.", "Together these used 110 vCPU-hours.", "Its runs, timed or not, include those on the perfect crystal, but not any shared ones behind its elements' energies and its competing phases."]}}